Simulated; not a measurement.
{"property": "adsorption energy", "adsorbate": "TiBr4", "adsorbate_name": "titanium tetrabromide", "adsorbate_formula": "Br4Ti", "surface": "bare C54-TiSi₂(001)", "series": ["Adsorption of compounds of Ti on bare C54-TiSi₂(001), changing the ligands", "Adsorption of TiBr4 on bare silicides and aluminides, changing the compound"], "definition": "The energy of the slab with one adsorbate, less those of the relaxed clean slab and the free adsorbate, so that a negative one means binding. It has no zero-point, thermal or spin–orbit term.", "method": "Plane-wave PAW DFT, with a dipole correction and Gaussian smearing of 0.2 eV, extrapolated to none. r²SCAN+rVV10 relaxed the slabs at a cutoff of 570 eV with a shifted 2×2 mesh, and their energies are single points with a Γ-centred 3×3 mesh. rev-vdW-DF2, vdW-DF2 and optB88-vdW each relaxed the lowest structure and its references again, with no search of its own (so a looser form may be lower in it) and with the slab scaled to its own lattice, at 510 eV (570 for vdW-DF2 and optB88-vdW). The free adsorbate is in a box, at Γ with 0.01 eV of smearing. The DFT code's cutoffs are the middle of a smooth edge, and its single points have its search for lower electronic states. The slab's runs have no spin, and that with the adsorbate was tested for a magnetic state.", "slab": "The slab was cut from the bulk crystal, with 4 atomic layers. The lowest 2 are held at the bulk's places. Its cell has 32 Ti and 64 Si, and one adsorbate on one side, which is 0.64 per nm².", "search": "The learned potential PET-MAD with D3 and another learned potential proposed poses from 208 starts and 48 further moves. DFT took a few steps in 9 trials, and went on to relax 4. The search was for the whole molecule, and didn't look for its reactions, whose products may lie much lower. Starts were put in contact, so a barrier may lie between the gas and a structure here.", "known_errors": "This sort of face wasn't checked against measurements. On others r²SCAN+rVV10 mostly bound small adsorbates too strongly, with mean errors of 23% for atoms, radicals and CO on bare metals, 31% for other molecules there and 41% on bare conducting compounds. Against the RPA on its own structures, on Cu, Ru, Mo and TiN, r²SCAN+rVV10 bound molecules more strongly by 0.42 eV on average (44%, in 38 cases), and atoms and radicals by 0.45 eV (12%, in 17). rev-vdW-DF2 did so by 21% and 13%. In 70 random cases, two searches that were at least as thorough as this one differed by over 0.05 eV in five (by up to 1.2 eV, or about 50%), and in a sixth only one of them found a minimum with the molecule whole. So a lower structure is missed in a few per cent or more. In 25 cases, 1.3 to 2 times the area moved the energy by 0.02 eV on average (1%), and 0.19 at most. On ten metallic faces two more held layers moved CO's and O's energies by 0.06 eV on average (2%), and by 0.13 at most.", "notes": ["This four-layer slab takes a slight (2×1) distortion, which is calculated and not a measured one.", "The energies here count from a higher, metastable form."], "doubts": ["Some of these results are doubtful; see the notes after them."], "adsorption_energy_eV": {"r²SCAN+rVV10": -4.8, "rev-vdW-DF2": -4.56, "vdW-DF2": null, "optB88-vdW": -4.57}, "why_null": {"vdW-DF2": "The slab doesn't keep its form in that functional, where atoms of the clean one moved by up to 1.0 Å."}, "agreement": "The 3 functionals agree on the sign. They span 0.24 eV, or 5% of r²SCAN+rVV10's value.", "in_r²SCAN+rVV10": {"geometry": {"about": "A bond here is a distance within 0.4 Å of the sum of two covalent radii, or 0.3 Å with H.", "binding": "Its Ti is bonded to 2 Si and 2 Ti of the surface; 4 of its Br are each bonded to 1 Ti of the surface.", "bonds_to_the_surface": {"adsorbate Ti (which had bonds to 4 Br) to surface Si": {"ang": [2.47, 2.47], "bond_index_ICOBI": [0.64, 0.64]}, "adsorbate Br (which had bonds to 1 Ti) to surface Ti": {"ang": [2.58, 2.58, 2.71, 2.71], "bond_index_ICOBI": [0.46, 0.46, 0.4, 0.41]}, "adsorbate Ti (which had bonds to 4 Br) to surface Ti": {"ang": [3.1, 3.1], "bond_index_ICOBI": [0.31, 0.3]}}, "height_of_its_lowest_Ti_over_the_outermost_Si_and_Ti_ang": 2.08, "its_most_changed_bonds_free_and_adsorbed_ang": {"Br–Ti": [[2.32, 2.869], [2.32, 2.868], [2.321, 2.519], [2.321, 2.518]]}, "largest_move_in_the_slab_but_for_H_ang": {"Si": 0.31}, "shortest_distance_to_its_periodic_images_ang": 7.22}, "parts_of_the_energy_eV": {"straining_the_slab": 0.49, "straining_the_adsorbate": 4.21, "joining_the_two_in_those_shapes": -9.5}, "rVV10's_term_within_the_whole_eV": -0.7, "bader_charges_e": {"net_on_the_adsorbate's_atoms": -1.14, "at_its_closest_bonds_before_and_after": {"surface Si": [-0.66, -0.61], "adsorbate Ti (which had bonds to 4 Br)": [1.87, 1.41], "adsorbate Br (which had bonds to 1 Ti)": [-0.47, -0.64], "surface Ti": [1.23, 1.33]}}, "dipole_of_the_free_adsorbate_debye": 0.0, "work_function_clean_and_covered_eV": [3.84, 4.32], "d_band_centre_of_the_clean_site_from_the_fermi_level_eV": {"Ti": 0.97}, "vibrations": {"about": "Harmonic and unscaled. The slab is fixed but for atoms bonded to the adsorbate (unless 6.5 or more times as heavy as their partner), so some modes are partly the slab's. The zero-point change is with all of it fixed. The adsorbed list has only modes with over 12% of their kinetic energy on the adsorbate, so it may lack the Si–Ti and Br–Ti stretching against the surface, in which mostly the slab's lighter atom moves. Modes against the surface are rough, and those under 100 cm⁻¹ aren't listed.", "free_per_cm": [396, 395, 395, 232], "adsorbed_per_cm": [432, 313, 256, 247, 147, 126, 111, 110, 107], "change_of_zero_point_energy_on_adsorption_eV": 0.0}, "other_relaxed_structures": [{"binding": "Its Ti is bonded to 2 Si and 2 Ti of the surface; 4 of its Br are each bonded to 1 Ti of the surface.", "closest_bonds": ["adsorbate Ti (which had bonds to 4 Br) to surface Si, 2.48 Å", "adsorbate Ti (which had bonds to 4 Br) to surface Si, 2.48 Å"], "energy_from_the_same_zero_eV": -4.71}, {"binding": "It is split into Br3Ti (bonded to the surface's Si and Ti) and Br (bonded to the surface's Ti). Within the adsorbate 1 Br–Ti bond opened.", "energy_from_the_same_zero_eV": -4.38}], "structure": {"about": "In Å, from the slab's nearest atom, with z along the outward normal.", "cell_ang": [[12.547, 0.0, 0.0], [-1.763, 12.492, 0.0], [0.0, 0.0, 27.0]], "adsorbate": ["Ti 1.30 -0.15 2.10", "Br 0.75 -2.54 2.68", "Br -1.44 0.58 2.57", "Br 4.04 -0.88 2.56", "Br 1.85 2.24 2.68"], "nearest_atoms_of_the_slab": ["Si 0.00 0.00 0.00", "Si 2.61 -0.29 0.00", "Ti 0.85 -2.48 0.10", "Ti 1.75 2.18 0.10", "Ti -2.69 0.62 0.16", "Ti 5.29 -0.91 0.16", "Si 3.59 -3.20 -0.06", "Si -0.99 2.90 -0.06", "Si 4.53 1.56 -0.06", "Si -1.93 -1.86 -0.06", "Si 3.44 4.40 -0.02", "Si -0.84 -4.71 -0.02", "Si 1.74 -5.16 0.05", "Si 0.87 4.86 0.05"]}}, "as_the_other_functionals_relaxed_it": {"rev-vdW-DF2": {"lattice_longer_by_percent": 0.6, "bond_from_its_Ti_to_Si_ang": 2.48}, "optB88-vdW": {"lattice_longer_by_percent": 1.0, "bond_from_its_Ti_to_Si_ang": 2.48}}, "orbital_levels_from_the_vacuum_eV": {"about": "An empty level within 1.2 eV of the vacuum is left out.", "r²SCAN+rVV10": {"free_adsorbate": {"highest_filled": -7.85, "lowest_empty": -4.44}}}, "notes_on_the_results": {"doubts": ["It counts as whole, but has 2 Br–Ti bonds stretched by over 18%, and so has gone part of the way to a reaction."]}, "runs_below": "They are those on the slab with its adsorbate, and any that ran out of memory. The references' had like inputs, and are left out with their warnings. The first steps were stopped after six on purpose, which the DFT code can call a failure.", "run_times": ["relaxations with a learned potential, and not DFT (101 atoms): 17 s on one shared H100.", "search for poses with the learned potential PET-MAD-S 1.6.0 and D3 (101 atoms): 1,229 s on 16 vCPUs (AMD EPYC).", "r²SCAN+rVV10 first steps from several poses in the DFT code, 3 runs (101 atoms): 191 to 839 s each on 8 vCPUs (AMD EPYC).", "r²SCAN+rVV10 relaxation, 3 runs (101 atoms): 156 to 375 s each on 8 vCPUs (AMD EPYC).", "r²SCAN+rVV10 forces at displaced structures, for vibrations, in the DFT code (101 atoms): 5,221 s on 8 vCPUs (AMD EPYC).", "r²SCAN+rVV10 single point (101 atoms): 870 s on 32 vCPUs (AMD EPYC).", "r²SCAN+rVV10 single point, 2 runs (101 atoms): 241 to 276 s each on 16 vCPUs (AMD EPYC).", "rev-vdW-DF2 relaxation (101 atoms): 216 s on 8 vCPUs (AMD EPYC).", "rev-vdW-DF2 single point (101 atoms): 57 s on 16 vCPUs (AMD EPYC).", "vdW-DF2 relaxation (101 atoms): 712 s on 8 vCPUs (AMD EPYC).", "vdW-DF2 single point (101 atoms): 114 s on 16 vCPUs (AMD EPYC).", "optB88-vdW relaxation (101 atoms): 407 s on 8 vCPUs (AMD EPYC).", "optB88-vdW single point (101 atoms): 78 s on 16 vCPUs (AMD EPYC)."]}